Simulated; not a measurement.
{"formula": "Ba5Ga2Sn", "space_group": "I4/mcm", "property": "Bader charges", "method": {"name": "r²SCAN, with Bader's analysis of the density", "program": "our DFT code", "known_error": "In our tests on over 100 crystals, our DFT code's and VASP's mean charges of an element differed by 0.01 e in the median, and by about 0.3 e at most, in perchlorates, where our DFT code's match a calculation with all the electrons."}, "notes": ["A Bader charge is not an oxidation state: in a salt it's usually smaller, and in an alloy it also counts how the atoms share the space.", "Our own script averages the atoms' charges, and gives any maximum of the density on a bond between two like atoms of a non-metal or metalloid to those atoms.", "Electrons between the atoms, as in an electride, count as an atom's unless the density has a maximum there.", "The values leave out spin–orbit coupling."], "caution": "The crystal's structure or ground state is in some doubt; see the notes after the results.", "structure": {"cell": {"a": 8.821, "c": 17.025}, "sites": [["Ba", "4c", 0, 0, 0], ["Ba", "16l", 0.1828, 0.6828, 0.1425], ["Ga", "8h", 0.3999, 0.8999, 0], ["Sn", "4a", 0, 0, 0.25]], "relaxed_in": "r²SCAN", "starting_structure": "a calculated one from the Alexandria database"}, "values": {"mean_charges_e": {"Ba": 1.04, "Ga": -1.45, "Sn": -2.29}, "mean_basin_volumes_Å3": {"Ba": 36.1, "Ga": 42.4, "Sn": 65.8}}, "ground_state": {"method": "r²SCAN", "program": "our DFT code", "energy_above_hull_meV_per_atom": 10, "magnetic_order": "ferromagnetic", "kind_of_order_is_decided_in_this_method": false}, "notes_on_the_results": {"notes": ["The remaining notes are on the crystal's structure and ground state.", "The magnetic order is undecided, since the lowest states are too close to rank with confidence. DFT often gives a metal weak moments that the real one lacks, so this one's may not be real."]}, "run_times": {"this_property": ["Our DFT code, r²SCAN single point with Bader charges (16 atoms, 147 k-points, spin-polarised): 34 s on 16 vCPUs (AMD EPYC)."]}}